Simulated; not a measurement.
{"formula": "VWSe2S2", "space_group": "P-6m2", "property": "quasiparticle band gap", "method": {"name": "G₀W₀ from r²SCAN+U, without phonons or spin–orbit coupling", "program": "VASP 6.6.1", "known_error": "We have no test of this start against measurement, and in our tests on 16 magnetic insulators of 3d metals, G₀W₀ from r²SCAN missed the measured gap, mostly an optical one, by 0.35 eV on average and by 1.1 at worst, and was usually too narrow, but in one more, which r²SCAN leaves nearly without a gap, it was 2.3 eV too narrow."}, "notes": ["The remaining notes are on the crystal's structure and ground state.", "r²SCAN+rVV10 can choose the wrong magnetic order, or give one to a crystal that really has none."], "caution": "The crystal's structure or ground state is in some doubt; see the notes after the results.", "structure": {"cell": {"a": 3.238, "c": 12.707}, "sites": [["V", "1a", 0, 0, 0], ["W", "1d", "1/3", "2/3", 0.5], ["Se", "2h", "1/3", "2/3", 0.1265], ["S", "2g", 0, 0, 0.3788]], "relaxed_in": "r²SCAN+rVV10", "starting_structure": "a calculated one, made by putting other elements into a structure from the Materials Project or the Crystallography Open Database and relaxing it with the learned potential PET-OMat"}, "values": {"band_gap_eV": null}, "ground_state": {"method": "r²SCAN+rVV10", "program": "our DFT code", "energy_above_hull_meV_per_atom": 21, "band_gap_eV": 0.1, "band_gap_with_spin_orbit_eV": 0.09, "magnetic_order": "ferromagnetic", "kind_of_order_is_decided_in_this_method": false}, "notes_on_the_results": {"notes": ["G₀W₀ gives no result, since VASP's run in r²SCAN+U ended with no gap, and so would screen the crystal as a metal.", "The remaining notes are on the crystal's structure and ground state.", "The magnetic order is undecided, since the lowest states are too close to rank with confidence.", "The V ions lie on a symmetry axis and, by a rough count from the net moment, may have their d level partly filled, and no run started from a Jahn–Teller distortion that alternates from ion to ion. So r²SCAN+rVV10 could have missed a gap that needs such a distortion, or an order of the orbitals or charges.", "Calculated moments can open a gap as narrow as this crystal's in one that is really a metal, as r²SCAN's do in TaSe₂, though a real gap may also be wider."]}, "run_times": {"this_property": ["VASP, ground state for G₀W₀, unfinished (6 atoms, 4 k-points): 56 s on 16 vCPUs (Intel Xeon)."]}}